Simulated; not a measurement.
{"formula": "LiSr3IrO6", "space_group": "C2/c", "property": "vacancy", "of": {"defect": "Li vacancy", "charge": 0}, "method": {"name": "r²SCAN supercell, relaxed in a fixed cell", "program": "dft", "known_error": "In 25 pure metals the vacancy's energy was 0.3 eV from the measured one on average and up to 1.1 eV off, and five vacancies other than O's in compounds with a gap were 0.2 to 1.1 eV too low; no alloy or metallic compound was checked, and of magnetic compounds only two oxides, whose O vacancies were 0.3 and 0.9 eV too high."}, "notes": ["It is in an antiferromagnetic supercell of 88 atoms that repeats every 11.1 Å.", "In the compound the chemical potential of Li is at most its element's, and wherever it is lower, the vacancy costs less by as much.", "Only the neutral defect was calculated, though in a crystal with a gap a charged one may cost less.", "The values leave out spin–orbit coupling.", "The remaining notes are on the crystal's structure and ground state.", "The magnetic orders were compared without spin–orbit coupling, which is strong on Ir, and can change which is lowest.", "r²SCAN can choose the wrong magnetic order, or give one to a crystal that really has none."], "caution": "Some of these results are doubtful; see the notes after them.", "structure": {"cell": {"a": 9.163, "b": 9.646, "c": 6.757, "beta": 92.5}, "sites": [["Li", "4e", 0, 0.7391, 0.25], ["Sr", "4e", 0, 0.3924, 0.25], ["Sr", "8f", 0.1842, 0.0713, 0.3934], ["Ir", "4c", 0.25, 0.25, 0], ["O", "8f", 0.0721, 0.1524, 0.0553], ["O", "8f", 0.1297, 0.4138, 0.9137], ["O", "8f", 0.2264, 0.1843, 0.7184]], "relaxed_in": "r²SCAN", "starting_structure": "a calculated one from the Materials Project"}, "values": {"formation_energy_with_its_atom_put_in_its_element_eV": 3.16, "the_same_with_no_atom_moved_eV": 3.68, "element_as": "bcc Li (space group Im-3m)", "change_of_net_moment_muB": null}, "ground_state": {"method": "r²SCAN", "program": "dft", "energy_above_hull_meV_per_atom": 0, "magnetic_order": "antiferromagnetic"}, "notes_on_the_results": {"notes": ["Relaxing moves the nearest atoms: 6 O by 0.11 Å outwards on average.", "It has no net moment in this cell, where both spins share an odd number of electrons equally, though a lone vacancy would have at least one unpaired. The crystal's gap in r²SCAN is 0.37 eV, and the vacancy leaves 1.0 electrons in it, about 0.2 eV above the valence band, and 1.0 empty states in it, about 0.2 eV above the valence band.", "Many real oxides, nitrides and halides trap a hole on one or two anions beside a cation's vacancy, and a functional without exact exchange tends to spread it. So such a vacancy's empty levels may lie much deeper in the gap, and nothing here shows that it is a shallow acceptor.", "A learned potential (PET-OMat) gave DFT its first guess, and found no other low minimum by pushing the atoms around this vacancy.", "The remaining notes are on the crystal's structure and ground state.", "The crystal's relaxation began in space group R-3c with 22 atoms in the primitive cell, and didn't keep that symmetry.", "Against the structure on which the magnetic orders were first compared, the lowest one's relaxation strains the crystal by up to 1.3% and shifts atoms by up to 0.11 Å.", "The ground state's band edges weren't searched for again with spin–orbit coupling, so its gap with that may be too wide.", "Without a U, the gap in r²SCAN of a compound with moments on an open d shell can be several times too narrow.", "By the formula's charges, its Ir has four 5d electrons, and in an octahedron spin–orbit coupling usually leaves such an ion with no moment (J = 0). So the real crystal may well have no moments on Ir, and no order of them. In our tests K₂OsBr₆ and Ba₂YIrO₆ kept their moments even with the coupling, though both are really non-magnetic (Warzanowski et al., doi:10.1103/PhysRevB.108.125120, 2023; and Hammerath et al., arXiv:1707.06027, 2017)."]}, "run_times": {"this_property": ["The learned potential PET-OMat, relaxations of a supercell with a vacancy (87 atoms, 1 defect position): 73 s on 16 vCPUs (AMD EPYC).", "r²SCAN relaxation in a fixed cell, 2 runs (8 k-points, spin-polarised): 79 s (88 atoms, 5 steps) and 1.8 min (87 atoms, 6 steps) on 16 vCPUs (AMD EPYC).", "r²SCAN single point, 5 runs (spin-polarised): from 12 s (44 atoms, 16 k-points) to 4.0 min (87 atoms, 36 k-points) on 16 vCPUs (AMD EPYC), summing to 6.8 min.", "Together these used 3.0 vCPU-hours.", "Its runs, timed or not, include those on the perfect crystal, but not any shared ones behind its element's energy."]}}